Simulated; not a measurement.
{"formula": "KSeO3F", "space_group": "P-3m1", "property": "relaxed structure and formation energy", "method": {"name": "r²SCAN", "program": "dft", "known_error": "On oxides and halides in our tests, it missed measured formation enthalpies by 0.07 eV per atom and volumes by 1% on average. Its competing phases and elements may have used any of our builds. Put on one zero, their energies agreed within 0.13 meV per atom in nine of ten, but about one magnetic run in fifty ended in another state."}, "notes": ["A learned potential took the relaxation's first steps, and DFT finished it. No distortion of lower symmetry was looked for, except any that an order of spins or orbitals brings, so the crystal may be unstable against one.", "The hull is built from a list of measured and predicted phases of these elements, in the same method. Most of those were relaxed by a learned potential and then loosely by DFT, which in a few left the potential's cell as it was.", "A label such as K1 counts that element's sites, in the structure's order.", "The formation energy is relative to bcc K, trigonal Se, O₂ molecules and F₂ molecules.", "The gap in r²SCAN is typically 20 to 30% too narrow, by our tests."], "structure": {"cell": {"a": 6.037, "c": 7.876}, "sites": [["K", "1a", 0, 0, 0], ["K", "1b", 0, 0, 0.5], ["Se", "2d", "1/3", "2/3", 0.2148], ["O", "6i", 0.1826, 0.8174, 0.2567], ["F", "2d", "1/3", "2/3", 0.991]], "relaxed_in": "r²SCAN", "before_relaxation": {"source": "a calculated one, made by putting other elements into a structure from the Materials Project or the Crystallography Open Database and relaxing it with the learned potential PET-OMat", "space_group": "P-3m1", "cell": {"a": 6.149, "c": 8.089}, "sites": [["K", "1a", 0, 0, 0], ["K", "1b", 0, 0, 0.5], ["Se", "2d", "1/3", "2/3", 0.2192], ["O", "6i", 0.1827, 0.8173, 0.2606], ["F", "2d", "1/3", "2/3", 0.9959]]}}, "values": {"formation_energy_eV_per_atom": -1.401, "energy_above_hull_meV_per_atom": 22, "cohesive_energy_eV_per_atom": 3.53, "band_gap_eV": 4.38, "gap_is_direct": true, "least_direct_gap_eV": 4.38, "density_g_per_cm3": 2.47, "volume_Å3_per_atom": 20.72, "magnetic_order": "none", "dimensions_of_bonding": 3, "is_polar": false, "nearest_neighbours_Å": {"Se–O": 1.61, "Se–F": 1.76, "K–O": 2.7}, "neighbours": {"K1": "6 O at 2.78 Å and 6 F at 3.49 Å", "K2": "6 O at 2.70 Å [KO₆ octahedron, angles 75 to 105°]", "Se": "3 O at 1.61 Å and 1 F at 1.76 Å", "O": "1 Se at 1.61 Å and 2 K at 2.70 and 2.78 Å", "F": "1 Se at 1.76 Å and 3 K at 3.49 Å"}, "shortest_distances_of_other_pairs_Å": {"K–Se": 3.87, "K–K": 3.94}, "lowest_mixture_of_other_formulas": [{"formula": "K2Se2O7", "space_group": "C2/c", "share_of_atoms": 0.733, "formation_energy_eV_per_atom": -1.212, "structure_is_from": "the Materials Project"}, {"formula": "KSeF5", "space_group": "Pnma", "share_of_atoms": 0.233, "formation_energy_eV_per_atom": -2.245, "structure_is_by_analogy": true}, {"formula": "O2", "space_group": "C2/m", "share_of_atoms": 0.033, "formation_energy_eV_per_atom": -0.028, "structure_is_from": "the Materials Project"}], "energy_above_that_mixture_meV_per_atom": 13}, "notes_on_the_results": {"notes": ["The crystal lies 22 meV per atom above another structure of this formula, one built by analogy with a form of KSO₃F, in space group Pnma. That structure has a formation energy of −1.423 eV per atom and 16.3 Å³ per atom, and is listed with 24 atoms in its primitive cell. On its own mesh of k-points, that structure's gap is 4.3 eV in r²SCAN.", "No moments survive from a start with parallel spins.", "The band gap is direct, at Γ."]}, "run_times": {"relaxation_and_ground_state": ["The learned potential PET-MAD, first guess at the structure, which DFT may not use (12 atoms): 11 s on 4 vCPUs (AMD EPYC).", "r²SCAN single point, 2 runs (12 atoms): 13 s (36 k-points, spin-polarised) and 18 s (144 k-points) on 4 vCPUs (Intel Xeon).", "r²SCAN relaxation (12 atoms, 36 k-points, 7 steps): 22 s on 4 vCPUs (Intel Xeon).", "r²SCAN single point with band energies, 2 runs (12 atoms, 36 k-points): 11 s (bands at 7 k-points) and 31 s (bands at 38 k-points) on 4 vCPUs (Intel Xeon).", "Together these used 7.1 vCPU-minutes."]}}